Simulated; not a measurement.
{"film": "amorphous In–Ga–Zn oxide (In:Ga:Zn = 1:1:2)", "defect": "one H in an oxygen vacancy", "method": "Plane-wave PAW DFT in VASP 6.6.1, with the potentials In_d, Ga_d_GW, Zn, O and H, at 450 eV, in a periodic amorphous cell of about 72 metal atoms, made self-consistent at the one k-point (¼, ¼, ¼). Each run begins with a rough one in PBEsol, which in a charged cell gives a BRMIX warning, as it starts from neutral atoms. Every run is a single point at a structure that r²SCAN relaxed in our DFT code, in a cell that a learned potential had quenched. A defect's structure is a minimum from a search about one site. It needn't be the lowest there, nor its charge the stable one. The cell has one defect for about 100 O, and a uniform background cancels any charge. Its O are matched to the perfect film's by the least movement, which also names any vacant site, and a distance from the defect is from the nearest of that site and its H. r²SCAN and LAK are meta-GGAs, and HSE06 is a screened hybrid. A shift is a core electron's binding energy, as XPS sees it, less its element's mean in the perfect cell. An initial-state shift has no hole, and is that of the depth of r²SCAN's 1s level, for the metals too. A shift with the hole comes from the cost in total energy of taking an electron from one atom's O 1s, In 3d, Ga 2p or Zn 2p shell and out of the cell, while the valence electrons relax, without spin, and the atoms and the other core electrons are held. That cost less the 1s level's depth is set against its mean over eight O, or two atoms of that metal, drawn at random from the perfect cell, and the difference is added to the initial-state shift. A defect's cell is aligned with the perfect one on the levels of the half of the atoms that lie furthest from the defect. The atoms described are any hydroxyl's O, the nearest metal to any H on metal and, where electrons are trapped, the nearby metal or pair of metals whose spheres gain most s electrons in r²SCAN. Beside an H, those must also match the metals that hold the electrons in our DFT code. If that leaves no O or no metal, the most changed one is added, which is that within 4 Å whose 1s level the defect moves most, up or down. In, Ga and Zn count as bonded to O within 2.65, 2.35 and 2.5 Å, and to H within 2.45, 2.2 and 2.25, and H to O within 1.3.", "film's_making": "The film is modelled by 8 cubic, periodic and stoichiometric cells of 162 atoms, with no surface and no hydrogen of their own. A learned potential cooled each from a melt, at 30 K/ps from 1,900 to 700 K, at no pressure. Most compositions were cooled more slowly, but those like this one then tend to crystallise. r²SCAN relaxed the cells to zero pressure, though a cube keeps a shear stress of about 1 GPa, and aged them: it put a vacancy (neutral, and +2) or a proton at each O, or a hydride beside each metal atom, relaxed, undid that and relaxed again, and kept any form that was over 0.04 eV lower with no O–O or metal–metal bond. A wider search can still find lower ones. A sputtered or ALD film isn't made so, and its structure may differ.", "known_errors": "An initial-state shift can have the wrong sign beside a defect: in our first 450 or so defects, r²SCAN's hole added 0.4 to 1.0 eV at a hydroxyl, and took 0.3 to 1.0 eV from a metal with trapped electrons, 0.2 ± 0.1 from a hydride's metal and 0.1 ± 0.2 from an O beside a vacancy. Beside a charged defect that was alone, with no free carriers, the shifts would be roughly 0.2 eV higher for each positive charge and lower for each negative one, which can be 100% of them, and that isn't added. The few drawn atoms leave the zero of the shifts with a hole unsure by about 0.04 eV, or 8% of a shift of 0.5 eV. In five defects' cells, a cutoff of 600 eV or four k-points moved r²SCAN's shifts by at most 0.01 eV, or 2% of their mean size. Between gases, such shifts were within about 5% of those of PySCF with all electrons, though each metal had only two or three gases. No larger cell was tried, and no second code has repeated a film.", "lab_check": "Against hydroxyls' measured O 1s shifts in eight crystalline hydroxides and oxyhydroxides, r²SCAN's were 14% (0.16 eV) off on average, mostly too small, which passes our bar of 25%. LAK's and HSE06's were 12% off. In amorphous InGaZnO₄, ZnGa₂O₄ and ZnAl₂O₄, seven separations of O 1s from a metal's line, less the same in that metal's own oxide, were 92% (0.23 eV) off in r²SCAN, which misses that bar, though the sources themselves scatter by 0.1 to 0.3 eV. The shifts of metal–metal bonds in GaSe and InSe had the right sign and were 33% too small, but are too few for a test. No shift at a vacancy or a hydride was checked.", "series": "XPS shifts: single H atoms in oxygen vacancies in amorphous In–Ga–Zn oxide (In:Ga:Zn = 1:1:2)", "cell": {"name": "cell 6, site 156", "atoms_with_no_defect": "In18 Ga18 Zn36 O90", "side_Å": 12.8, "film's_density_g/cm³": 5.67}, "charge": "−1", "hydrogen_is": "H on metal", "metals_about_the_vacant_site_in_the_perfect_film": "Ga2Zn", "atoms_within_4_Å_of_the_defect_or_described_below,_by_their_numbers_in_this_cell,_xyz_in_Å": "the vacant site: 2.90 1.05 -0.12; H 161: 0.00 0.00 0.00; Ga 19: -1.20 -0.96 0.51; In 0: 4.17 0.62 1.01; Ga 35: 0.31 1.72 0.35; O 111: 1.32 1.72 -1.21; Zn 61: 3.50 -0.62 -1.17; O 144: 0.49 1.12 2.17; O 147: -0.34 -2.58 0.48; O 153: -2.40 -0.76 -0.89; O 108: -1.54 2.15 -0.41; O 139: 3.40 3.68 -0.61; O 98: -2.18 -0.35 1.94; O 95: 2.19 -1.91 -0.50; In 13: 4.91 2.66 -1.59; O 90: 3.38 1.28 2.84; Zn 41: 0.10 1.38 -2.74; O 93: 5.92 1.65 0.14; Ga 30: 2.00 3.43 -1.96; Ga 21: -2.62 1.01 -1.47; Zn 63: 0.78 -2.85 -1.39; O 79: 5.39 -1.04 -0.64; O 132: 3.33 2.65 -3.10; Zn 40: -1.28 0.91 3.05; O 104: 3.36 -0.65 -3.08; O 140: -0.13 -2.05 -2.91; Ga 22: 1.83 0.46 3.23; O 92: 5.74 0.96 -2.37; Ga 25: 2.52 -2.35 1.18; O 131: 0.34 3.59 0.64; O 137: -1.74 0.99 -3.09; Ga 33: 3.08 1.00 -3.87; O 112: 2.27 -1.42 2.85; O 130: 5.41 -0.58 2.41", "about_this_form": ["A wider search in r²SCAN has since found a lower form at this site and charge.", "In r²SCAN this form's highest filled level lies over the conduction edge or within 0.3 eV of it, so in a larger cell the band may take its electrons.", "Its H is bonded as at charge +1, and metals nearby trap the two further electrons. Except in Ga-rich films with no In, such forms nearly always lie over their site's form at +1 in HSE06, even with the Fermi level at the conduction edge."], "atoms": [{"line": "O 1s of atom 108", "is": "the most changed O within 4 Å", "neighbours_(and_how_many_O_each_metal_has)": "Ga at 1.90 Å (4 O), Ga at 1.90 Å (4 O), Ga at 2.04 Å (4 O)", "from_the_defect_Å": 2.67, "in_the_perfect_film": "Ga at 1.79 Å (4 O), Ga at 1.84 Å (4 O), Zn at 2.11 Å (4 O)", "moved_from_there_Å": 0.65, "initial-state_shift_in_r²SCAN_eV": 0.22, "of_which_the_change_from_the_perfect_film_eV": 0.94, "shift_with_the_hole_eV": {"r²SCAN": 0.4, "LAK": 0.45, "HSE06": 0.41}}, {"line": "Ga 2p of atom 19", "is": "the nearest metal to an H on metal", "neighbours": "O at 1.83, 1.84 and 1.85 Å; H at 1.62 Å; nearest metal Ga at 3.08 Å", "from_the_defect_Å": 1.62, "in_the_perfect_film": "O at 1.84, 1.85, 1.86 and 1.88 Å; nearest metal Ga at 3.10 Å", "moved_from_there_Å": 0.47, "initial-state_shift_in_r²SCAN_eV": 0.0, "of_which_the_change_from_the_perfect_film_eV": 0.36, "shift_with_the_hole_eV": {"r²SCAN": -0.18, "LAK": -0.2, "HSE06": -0.18}}, {"line": "In 3d of atom 0", "is": "a metal with a share of the trapped electrons", "neighbours": "O at 2.10, 2.21, 2.22 and 2.64 Å; nearest metal Zn at 2.60 Å", "from_the_defect_Å": 1.75, "in_the_perfect_film": "O at 2.05, 2.09, 2.10, 2.11 and 2.32 Å; nearest metal Zn at 2.97 Å", "moved_from_there_Å": 0.35, "s_electrons_gained_in_r²SCAN": 0.21, "initial-state_shift_in_r²SCAN_eV": 0.02, "of_which_the_change_from_the_perfect_film_eV": -0.23, "shift_with_the_hole_eV": {"r²SCAN": -0.61, "LAK": -0.65, "HSE06": -0.73}}, {"line": "Zn 2p of atom 61", "is": "a metal with a share of the trapped electrons", "neighbours": "O at 1.91, 1.95 and 2.02 Å; nearest metal In at 2.60 Å", "from_the_defect_Å": 2.06, "in_the_perfect_film": "O at 1.89, 1.94, 2.02 and 2.05 Å; nearest metal In at 2.97 Å", "moved_from_there_Å": 0.2, "s_electrons_gained_in_r²SCAN": 0.05, "initial-state_shift_in_r²SCAN_eV": 0.23, "of_which_the_change_from_the_perfect_film_eV": 0.43, "shift_with_the_hole_eV": {"r²SCAN": -0.37, "LAK": -0.44, "HSE06": -0.46}}], "other_atoms_within_4_Å": {"columns": "the atom (and its neighbours), its distance from the defect in Å, its initial-state shift in r²SCAN, and the change in that from the perfect film, in eV", "rows": ["Ga 35 (4 O and 1 H, was 4 O) 1.78 0.30 0.11", "O 111 (Ga2Zn) 2.03 -0.43 -0.36", "O 144 (Ga2Zn) 2.49 0.20 -0.11", "O 147 (Ga2Zn) 2.65 -0.10 0.14", "O 153 (InGa2) 2.67 -0.19 0.10", "O 139 (In2Ga) 2.72 -0.54 -0.28", "O 98 (GaZn2) 2.93 -0.34 0.17", "O 95 (GaZn2) 2.95 -0.07 0.01", "In 13 (5 O) 2.96 -0.64 -0.12", "O 90 (InGaZn) 3.01 -0.48 -0.18", "Zn 41 (4 O) 3.07 -0.22 -0.14", "O 93 (In2Ga2) 3.09 0.13 -0.40", "Ga 30 (5 O, was 4 O) 3.14 -0.32 -0.61", "Ga 21 (4 O) 3.17 -0.21 0.28", "Zn 63 (5 O) 3.27 -0.12 0.11", "O 79 (In2GaZn2) 3.29 -0.59 -0.58", "O 132 (InGa2) 3.41 -0.19 -0.13", "Zn 40 (4 O) 3.43 -0.41 0.11", "O 104 (GaZn2) 3.44 -0.14 -0.11", "O 140 (InGaZn) 3.56 -0.38 0.07", "Ga 22 (4 O) 3.57 0.11 0.08", "O 92 (InGaZn) 3.62 -0.90 -0.20", "Ga 25 (4 O) 3.65 0.77 -0.03", "O 131 (Ga2Zn) 3.66 -0.16 -0.67", "O 137 (GaZn2) 3.68 -0.16 0.42", "Ga 33 (4 O) 3.75 -0.13 0.08", "O 112 (Ga2Zn2) 3.91 1.28 -0.08", "O 130 (In2Zn2) 3.92 -0.29 -0.42"]}, "initial-state_shifts_in_r²SCAN_of_the_cell's_89_O": {"mean_change_from_the_perfect_film_of_the_19_within_4_Å_eV": -0.09, "greatest_eV": {"here": 1.28, "at_the_same_sites_in_the_perfect_film": 1.36}, "number_over_+0.8_eV": {"here": 2, "at_the_same_sites_in_the_perfect_film": 3}}, "rough_addition_to_the_shifts_beside_the_defect_if_it_were_alone,_with_no_background_or_free_carriers,_as_a_point_charge_in_the_film's_calculated_static_permittivity_eV": -0.23, "mean_seconds_for_one_hole_on_16_vCPUs,_with_the_last_two_starting_from_r²SCAN's_orbitals": {"the start in PBEsol": 248, "r²SCAN": 409, "LAK": 534, "HSE06": 2685}, "run_times": ["r²SCAN ground state, with core levels and field gradients, in VASP, 2 runs (162 atoms): 575 to 617 s each on 16 vCPUs (AMD EPYC, Intel Xeon).", "single points with a core hole in r²SCAN, then LAK, then HSE06, in VASP, 4 runs (162 atoms): 3,521 to 4,392 s each on 16 vCPUs (AMD EPYC, Intel Xeon).", "LAK ground state, with core levels and field gradients, in VASP (162 atoms): 633 s on 16 vCPUs (Intel Xeon).", "HSE06 ground state, with core levels and field gradients, in VASP (162 atoms): 2,827 s on 16 vCPUs (Intel Xeon)."]}